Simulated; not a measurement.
{"series": "Guests put into the same voids of amorphous Ru₅₀Ta₅₀, in which only the guest changes", "guest": "Cu", "host": "amorphous Ru₅₀Ta₅₀", "what": "One extra Cu atom, put in turn into each cell's roomiest void and the roomiest that lies 4.5 Å or more from that, and the lowest way that was found out of the place in which it comes to rest. That can be the site of a host atom, which it has pushed away. These are single hops, often uphill or with neighbours moving too, and not a path across the film.", "method": "Plane-wave PAW DFT in our DFT code, in neutral cells at the host's own lattice, with a Gaussian smearing of 0.1 eV and no vibrational terms. r²SCAN relaxed the atoms to about 0.025 eV/Å, and ran climbing-image elastic bands to 0.06, at the one k-point (¼, ¼, ¼) and without the program's default test that a top has only one unstable direction. Its energies are single points with a search for lower electronic states, on a shifted 2×2×2 mesh, with a smooth cutoff centred on 510 eV, and are extrapolated to no smearing. PBEsol and RPBE have the same structures, scaled to the host's volume in that functional, with no relaxation or search of their own, so a very low barrier can come out negative. They start from r²SCAN's state, or for a foreign guest from V to Ni afresh, with a moment on it.", "search": "The learned potential PET-MAD-S 1.6 let the guest fall, up to six times, to any lower state that it found within 2 Å or behind a barrier under 0.3 eV. It then pulled it in up to 16 directions until it rested in a well 2 Å or more away, and relaxed up to six of those paths. r²SCAN ran up to four of the lowest. From r²SCAN's start, the learned potential PET-MAD then made bands to up to 32 points around the guest, and r²SCAN ran up to three of the lowest. Where r²SCAN met a lower start, both searches proposed again from there, for up to six rounds in all. r²SCAN's lowest band from the last start that moves the guest 1.8 Å or more is given, with any that ends in a well preferred.", "definitions": "The solution energy is the cell's with the guest, less the host's and that of an atom of the guest's element. Where the host relaxed to a lower state once the guest was taken out, that state is the reference (host_settled_by_eV). The barrier is the path's top over its start, and the top over the element is the sum of those two. Any settling of the glass along the path counts in its top and end. An element's reference is its crystal, relaxed in each functional: face-centred cubic Cu. A rate is (kT/h) exp(−barrier/kT), with that prefactor assumed, for a guest that is already at the start. It ignores the hop back, and so is no rate of diffusion. Neighbours lie within 0.45 Å of the sum of the two covalent radii. Charges and volumes are Bader's, and are null where the program warned of unstable basins at or beside the guest, and for Be, whose charges proved erratic. Moments are Hirshfeld's, and in a host that is otherwise no magnet a small one on the cell alone may be an artefact. atoms_near lists those within 3.6 Å of the guest, by their x, y and z from it in Å. band is at the one k-point, and gives each image's distance of the guest from its start in Å, and its energy in eV. Of the other bands, an unfinished one was usually stopped as too high, so its top is no saddle, and one to no well ends under 0.05 eV below its top. band's_warnings are the program's own codes. estimated_change_at_a_relaxed_volume_eV comes from the pressures and the bulk modulus, and isn't included in any value.", "lab_check": "This missed its check. In 16 scored cases in glasses of metals alone, the main method's mean barrier was on average 48% from the measured activation energy of diffusion (Hahn et al., 1987; Dörner and Mehrer, 1991; Sharma et al., 1994; Faupel et al., 2003; Rigoni et al., 2024), and too low in all, where our mark was 20%. So these single hops' barriers and rates shouldn't be taken for those of long-range diffusion. Changes between guests in one glass were off by a mean of 0.18 eV, or 65% of their measured size, and 8 of the 8 over 0.3 eV had the right sign. Ag's mean barrier in CuZr was 32% over a doubtful measurement that we had set aside beforehand. No solution energy was checked.", "known_errors": "Sites differ, so in nitrides and carbides a case's mean solution energy has a standard error of about 0.24 eV (34% of its typical size), and its mean barrier one of 0.23 eV (18%). In other hosts those are 0.16 eV (26%) and 0.18 eV (16%). A missed path leaves a barrier too high, and a missed site leaves a solution energy too high and usually its barrier too low. A settling of the glass that no run exposed counts as binding, and leaves a solution energy too low. The later rounds of the search lowered the first round's top by over 0.1 eV in 161 of 791 voids. In 5% of hops the motion across the top is chiefly the host's, so the barrier of the guest's own step may differ. In 15 cases, a search twice as hard from another seed moved 90 solution energies by a mean of 0.24 eV (31% of their mean size): 22 down and 14 up by over 0.1 eV, and at worst by 2.0. It moved 88 barriers by a mean of 0.29 eV (22% of their mean size): 22 down and 24 up by over 0.1 eV, and at worst by 2.5. It moved those 15 cases' mean barriers by a mean of 0.16 eV (12% of their mean size). Going from the one k-point to the mesh moved 1309 barriers of voids and vacancies by a mean of 0.05 eV (5% of their mean size), and a 3×3×3 mesh then moved 16 voids' barriers by a mean of 0.02 eV (1% of their mean size). VASP's r²SCAN, on the same structures, differed from 23 barriers by a mean of 0.005 eV (0.5% of their mean size). The test of a top's order left 13 voids' barriers unchanged, 12 of them in metallic glasses. Three more, in trial cells of nitrides, gave no comparison, as the repeat found a lower start. No larger cell was tried.", "the_host": {"cells": "3 periodic cells with no surface, chosen from four or five for a low energy and no strong Bragg peak, though so small a cell can be partly ordered or demixed. Learned potentials quenched them from the melt (NEP89, under 1 GPa, at about 9 K/ps; PET-MAD-S 1.6 at about 60 and 70 K/ps). The learned PET-MAD-S 1.6 annealed each briefly and kept whichever of 550 or more local disturbances, swaps of unlike atoms among them, lowered it, and r²SCAN relaxed it to about zero stress. Such a glass can still settle further, and a deposited film can be more porous, less pure or crystalline.", "atoms_in_a_cell": {"Ru": 50, "Ta": 50}, "in_r²SCAN_without_spin": {"density_g_cm3": 14.5, "one_cell's_rough_bulk_modulus_GPa": 250, "states_at_the_Fermi_level_per_eV_and_atom": 0.72, "mean_Bader_charges_e": {"Ru": -1.0, "Ta": 1.0}}}, "over_the_voids": {"solution_energy_eV": {"count": 6, "mean": {"r²SCAN": 0.39, "PBEsol": 0.35, "RPBE": 0.41}, "r²SCAN's_range": [-0.19, 0.74], "r²SCAN's_standard_error": 0.17, "methods'_agreement_beyond_0.05_eV": {"on_each_member's_sign": {"agree": 5, "disagree": 0, "too_close_to_tell": 1}, "on_each_pair's_order": {"agree": 13, "disagree": 0, "too_close_to_tell": 2}}}, "barrier_eV": {"count": 6, "mean": {"r²SCAN": 1.16, "PBEsol": 1.15, "RPBE": 1.03}, "r²SCAN's_range": [0.48, 1.96], "r²SCAN's_standard_error": 0.26, "methods'_agreement_beyond_0.05_eV": {"on_each_member's_sign": {"agree": 6, "disagree": 0}, "on_each_pair's_order": {"agree": 14, "disagree": 0, "too_close_to_tell": 1}}}, "top_over_the_element_eV": {"count": 6, "mean": {"r²SCAN": 1.55, "PBEsol": 1.5, "RPBE": 1.44}, "r²SCAN's_range": [0.99, 1.88], "r²SCAN's_standard_error": 0.14, "methods'_agreement_beyond_0.05_eV": {"on_each_member's_sign": {"agree": 6, "disagree": 0}, "on_each_pair's_order": {"agree": 13, "disagree": 0, "too_close_to_tell": 2}}}}, "voids": [{"cell": 1, "solution_energy_eV": {"r²SCAN": -0.19, "PBEsol": -0.2, "RPBE": -0.11}, "barrier_eV": {"r²SCAN": 1.93, "PBEsol": 1.87, "RPBE": 1.74}, "top_over_the_element_eV": {"r²SCAN": 1.74, "PBEsol": 1.68, "RPBE": 1.62}, "end_over_start_eV": {"r²SCAN": 1.37, "PBEsol": 1.35, "RPBE": 1.29}, "log10_of_the_hop's_rate_per_s": {"100 °C": {"r²SCAN": -13.2, "PBEsol": -12.4, "RPBE": -10.6, "spread": 2.6}, "400 °C": {"r²SCAN": -1.3, "PBEsol": -0.9, "RPBE": 0.2, "spread": 1.5}}, "in_r²SCAN": {"start's_distance_from_the_void_Å": 1.0, "at_the_start": {"neighbours": {"Ru": {"count": 6, "shortest_Å": 2.39, "mean_Å": 2.64}, "Ta": {"count": 5, "shortest_Å": 2.41, "mean_Å": 2.73}}, "charge_e": -0.45, "volume_Å³": 12.1, "moment_μB": 0.0, "atoms_near": "Ru 1.59 -1.70 0.55; Ta -1.18 1.61 -1.35; Ru 1.33 0.51 2.16; Ru -2.45 -0.95 0.20; Ta -0.63 -1.23 2.24; Ru -1.51 1.27 1.81; Ta 1.28 -0.17 -2.42; Ru -1.01 -1.22 -2.25; Ta 0.46 2.60 0.81; Ru 2.38 1.33 -0.70; Ta -0.72 -3.02 -0.19"}, "host_atoms_displaced_over_1_Å_at_the_start": {}, "rise_in_the_cell's_pressure_on_insertion_GPa": 1.61, "estimated_change_at_a_relaxed_volume_eV": {"solution_energy": -0.05, "barrier": -0.05}, "at_the_top": {"neighbours": {"Ru": {"count": 4, "shortest_Å": 2.41, "mean_Å": 2.7}, "Ta": {"count": 5, "shortest_Å": 2.5, "mean_Å": 2.83}}, "charge_e": -0.34, "volume_Å³": 13.6, "moment_μB": 0.0, "atoms_near": "Ru -1.18 -2.10 0.10; Ru 0.19 0.40 2.45; Ta 1.17 0.88 -2.02; Ta -2.50 0.84 -0.06; Ta 1.87 1.74 0.71; Ru -1.52 -0.34 -2.24; Ta 0.80 -2.04 1.94; Ru 0.53 -2.12 -2.30; Ru -1.03 2.55 -1.81; Ta -0.78 3.14 1.08; Ru 2.83 -0.33 1.88; Ta -2.13 -1.30 2.44"}, "moving_most_across_the_top": "the guest", "at_the_end": {"neighbours": {"Ru": {"count": 4, "shortest_Å": 2.37, "mean_Å": 2.68}, "Ta": {"count": 6, "shortest_Å": 2.43, "mean_Å": 2.72}}, "charge_e": -0.62, "volume_Å³": 13.3, "moment_μB": 0.0}, "jump_Å": 2.53, "neighbours_left_behind": 6, "other_atoms_that_moved_over_1_Å": ["Ru 1.3"], "band": [[0.0, 0.0], [0.1, 0.27], [0.2, 0.62], [0.8, 1.33], [1.7, 1.87], [2.0, 1.84], [2.3, 1.63], [2.5, 1.37], [2.5, 1.28]], "other_bands'_tops_eV": ["1.87", "2.56 (unfinished)", "2.58 (unfinished)", "2.59 (unfinished)", "2.59 (unfinished)"], "moved_with_spin": false, "rise_in_the_cell's_pressure_from_start_to_top_GPa": 0.62}}, {"cell": 1, "solution_energy_eV": {"r²SCAN": 0.71, "PBEsol": 0.56, "RPBE": 0.68}, "barrier_eV": {"r²SCAN": 1.14, "PBEsol": 1.13, "RPBE": 1.01}, "top_over_the_element_eV": {"r²SCAN": 1.84, "PBEsol": 1.7, "RPBE": 1.69}, "end_over_start_eV": {"r²SCAN": -0.35, "PBEsol": -0.23, "RPBE": -0.3}, "log10_of_the_hop's_rate_per_s": {"100 °C": {"r²SCAN": -2.4, "PBEsol": -2.4, "RPBE": -0.7, "spread": 1.7}, "400 °C": {"r²SCAN": 4.6, "PBEsol": 4.7, "RPBE": 5.6, "spread": 1.0}}, "in_r²SCAN": {"start's_distance_from_the_void_Å": 0.5, "at_the_start": {"neighbours": {"Ru": {"count": 5, "shortest_Å": 2.4, "mean_Å": 2.5}, "Ta": {"count": 4, "shortest_Å": 2.44, "mean_Å": 2.62}}, "charge_e": -0.46, "volume_Å³": 11.7, "moment_μB": 0.0, "atoms_near": "Ru -1.81 -1.48 -0.55; Ta 2.32 0.74 0.14; Ru 1.17 -1.60 1.46; Ta -2.11 1.32 0.26; Ru -0.26 1.09 2.26; Ru -0.47 0.24 -2.47; Ru 0.08 2.57 -0.25; Ta 0.61 -2.17 -1.38; Ta -1.36 -1.49 2.07; Ru 2.32 -0.25 -2.53"}, "host_atoms_displaced_over_1_Å_at_the_start": {}, "rise_in_the_cell's_pressure_on_insertion_GPa": 1.85, "estimated_change_at_a_relaxed_volume_eV": {"solution_energy": -0.06, "barrier": -0.03}, "at_the_top": {"neighbours": {"Ru": {"count": 5, "shortest_Å": 2.55, "mean_Å": 2.73}, "Ta": {"count": 5, "shortest_Å": 2.47, "mean_Å": 2.71}}, "charge_e": -0.44, "volume_Å³": 13.2, "moment_μB": 0.0, "atoms_near": "Ta 2.14 1.22 -0.19; Ru -2.05 -1.15 -0.98; Ta -1.53 -1.28 1.64; Ta 0.37 -1.96 -1.77; Ru -0.88 1.62 1.93; Ta -2.26 1.49 -0.31; Ru 1.04 -1.90 1.78; Ru -0.67 0.52 -2.68; Ru -0.06 2.75 -0.65; Ta 0.98 0.30 2.93; Ru 2.84 -1.34 -0.78"}, "moving_most_across_the_top": "Ru, 2.8 Å from the guest", "at_the_end": {"neighbours": {"Ru": {"count": 5, "shortest_Å": 2.7, "mean_Å": 2.78}, "Ta": {"count": 6, "shortest_Å": 2.61, "mean_Å": 2.68}}, "charge_e": -0.58, "volume_Å³": 13.4, "moment_μB": 0.0}, "jump_Å": 2.15, "neighbours_left_behind": 3, "other_atoms_that_moved_over_1_Å": ["Ru 2.5", "Ta 1.7", "Ru 1.3", "Ta 1.1"], "band": [[0.0, 0.0], [0.1, 0.17], [0.2, 0.78], [0.4, 1.01], [0.5, 1.14], [0.6, 0.99], [1.1, 0.79], [1.5, 0.54], [1.8, 0.14], [2.0, -0.29], [2.1, -0.43]], "other_bands'_tops_eV": ["1.72 (unfinished)", "1.90 (unfinished)", "1.97 (unfinished)"], "moved_with_spin": false, "rise_in_the_cell's_pressure_from_start_to_top_GPa": 0.42}}, {"cell": 2, "took_the_site_of_a_host_atom": "Ta", "solution_energy_eV": {"r²SCAN": -0.08, "PBEsol": -0.13, "RPBE": -0.05}, "barrier_eV": {"r²SCAN": 1.96, "PBEsol": 1.99, "RPBE": 1.78}, "top_over_the_element_eV": {"r²SCAN": 1.88, "PBEsol": 1.86, "RPBE": 1.73}, "end_over_start_eV": {"r²SCAN": -0.13, "PBEsol": -0.03, "RPBE": -0.03}, "log10_of_the_hop's_rate_per_s": {"100 °C": {"r²SCAN": -13.6, "PBEsol": -14.0, "RPBE": -11.2, "spread": 2.8}, "400 °C": {"r²SCAN": -1.6, "PBEsol": -1.8, "RPBE": -0.2, "spread": 1.6}}, "in_r²SCAN": {"start's_distance_from_the_void_Å": 1.7, "at_the_start": {"neighbours": {"Ru": {"count": 4, "shortest_Å": 2.57, "mean_Å": 2.69}, "Ta": {"count": 6, "shortest_Å": 2.56, "mean_Å": 2.78}}, "charge_e": -0.46, "volume_Å³": 13.6, "moment_μB": 0.0, "atoms_near": "Ta -2.53 -0.34 -0.28; Ru -1.49 0.68 1.98; Ru 2.01 -1.62 0.20; Ru 0.61 2.28 1.16; Ta 2.23 1.02 -0.97; Ta 0.87 -1.24 -2.23; Ta -0.93 -1.86 1.96; Ta 1.29 0.19 2.60; Ru -0.90 0.42 -2.82; Ta -0.05 2.53 -1.63; Ru -1.63 3.09 0.49"}, "host_atoms_displaced_over_1_Å_at_the_start": {"Ru": 1, "Ta": 2}, "rise_in_the_cell's_pressure_on_insertion_GPa": 1.95, "estimated_change_at_a_relaxed_volume_eV": {"solution_energy": -0.09, "barrier": -0.11}, "at_the_top": {"neighbours": {"Ru": {"count": 4, "shortest_Å": 2.42, "mean_Å": 2.69}, "Ta": {"count": 3, "shortest_Å": 2.56, "mean_Å": 2.59}}, "charge_e": -0.4, "volume_Å³": 14.7, "moment_μB": 0.0, "atoms_near": "Ru 1.42 1.96 -0.08; Ru -2.45 0.31 -0.05; Ta -0.49 -2.35 0.89; Ta 2.10 -0.23 1.53; Ta -1.44 -0.97 -1.95; Ru -0.94 2.59 -0.59; Ru 0.19 1.67 2.54; Ru 2.63 -1.86 -1.08; Ta 2.84 0.73 -1.97; Ta 0.49 2.15 -2.80; Ta -1.99 2.44 1.71; Ta -2.80 -0.67 2.15"}, "moving_most_across_the_top": "the guest", "at_the_end": {"neighbours": {"Ru": {"count": 4, "shortest_Å": 2.56, "mean_Å": 2.66}, "Ta": {"count": 6, "shortest_Å": 2.62, "mean_Å": 2.73}}, "charge_e": -0.61, "volume_Å³": 13.5, "moment_μB": 0.0}, "jump_Å": 2.56, "neighbours_left_behind": 5, "other_atoms_that_moved_over_1_Å": ["Ru 2.5", "Ta 1.8"], "band": [[0.0, 0.0], [0.1, 0.32], [0.2, 0.26], [0.3, 1.01], [0.5, 1.33], [1.4, 2.08], [2.2, 1.52], [2.5, 0.62], [2.5, 0.25], [2.5, 0.14], [2.6, 0.07]], "other_bands'_tops_eV": ["2.19", "2.19", "2.94 (unfinished)", "2.99 (unfinished)", "3.15 (unfinished)", "4.10 (unfinished)"], "moved_with_spin": false, "rise_in_the_cell's_pressure_from_start_to_top_GPa": 1.05}}, {"cell": 2, "solution_energy_eV": {"r²SCAN": 0.74, "PBEsol": 0.73, "RPBE": 0.78}, "barrier_eV": {"r²SCAN": 0.77, "PBEsol": 0.72, "RPBE": 0.67}, "top_over_the_element_eV": {"r²SCAN": 1.51, "PBEsol": 1.45, "RPBE": 1.45}, "end_over_start_eV": {"r²SCAN": 0.51, "PBEsol": 0.45, "RPBE": 0.43}, "log10_of_the_hop's_rate_per_s": {"100 °C": {"r²SCAN": 2.5, "PBEsol": 3.1, "RPBE": 3.8, "spread": 1.3}, "400 °C": {"r²SCAN": 7.4, "PBEsol": 7.7, "RPBE": 8.1, "spread": 0.7}}, "in_r²SCAN": {"start's_distance_from_the_void_Å": 0.9, "at_the_start": {"neighbours": {"Ru": {"count": 4, "shortest_Å": 2.46, "mean_Å": 2.54}, "Ta": {"count": 6, "shortest_Å": 2.42, "mean_Å": 2.69}}, "charge_e": -0.64, "volume_Å³": 12.3, "moment_μB": 0.0, "atoms_near": "Ta -1.29 -0.78 1.90; Ru -0.62 2.09 -1.14; Ta 2.01 1.09 -0.93; Ru -0.70 -2.30 -0.57; Ru 1.54 -0.03 2.05; Ta -0.32 -0.65 -2.51; Ru 2.16 -1.52 -0.45; Ta -2.67 0.24 -0.60; Ta 0.30 2.39 1.39; Ta 0.78 -2.68 1.40; Ru -2.48 2.11 1.25"}, "host_atoms_displaced_over_1_Å_at_the_start": {}, "rise_in_the_cell's_pressure_on_insertion_GPa": 1.8, "estimated_change_at_a_relaxed_volume_eV": {"solution_energy": -0.07, "barrier": -0.01}, "at_the_top": {"neighbours": {"Ru": {"count": 4, "shortest_Å": 2.44, "mean_Å": 2.76}, "Ta": {"count": 5, "shortest_Å": 2.39, "mean_Å": 2.64}}, "charge_e": -0.48, "volume_Å³": 13.1, "moment_μB": 0.0, "atoms_near": "Ta 0.13 -1.54 -1.82; Ru -0.36 2.41 0.03; Ta 2.15 1.25 0.23; Ta -0.85 -0.38 2.35; Ru -0.06 -2.51 0.70; Ta -2.57 0.53 0.25; Ru 2.39 -1.22 0.75; Ta -1.28 1.83 -2.25; Ru 2.44 -0.07 -2.08; Ru -2.16 -0.45 -2.61; Ru 1.62 0.43 2.98"}, "moving_most_across_the_top": "the guest", "at_the_end": {"neighbours": {"Ru": {"count": 3, "shortest_Å": 2.58, "mean_Å": 2.68}, "Ta": {"count": 7, "shortest_Å": 2.45, "mean_Å": 2.77}}, "charge_e": -0.67, "volume_Å³": 13.9, "moment_μB": 0.0}, "jump_Å": 3.49, "neighbours_left_behind": 7, "other_atoms_that_moved_over_1_Å": ["Ta 1.3"], "band": [[0.0, 0.0], [0.1, 0.42], [0.2, 0.47], [1.0, 0.81], [1.6, 0.63], [2.0, 0.71], [2.4, 0.62], [2.8, 0.71], [3.2, 0.57], [3.3, 0.78], [3.5, 0.68]], "band's_warnings": ["neb_end_point"], "other_bands'_tops_eV": ["0.81", "0.81", "1.26 (unfinished)", "1.66 (unfinished)", "1.66 (unfinished)"], "moved_with_spin": false, "rise_in_the_cell's_pressure_from_start_to_top_GPa": 0.18}}, {"cell": 3, "solution_energy_eV": {"r²SCAN": 0.67, "PBEsol": 0.67, "RPBE": 0.64}, "barrier_eV": {"r²SCAN": 0.67, "PBEsol": 0.66, "RPBE": 0.6}, "top_over_the_element_eV": {"r²SCAN": 1.34, "PBEsol": 1.33, "RPBE": 1.24}, "end_over_start_eV": {"r²SCAN": -0.09, "PBEsol": -0.1, "RPBE": -0.09}, "log10_of_the_hop's_rate_per_s": {"100 °C": {"r²SCAN": 3.9, "PBEsol": 4.0, "RPBE": 4.8, "spread": 0.9}, "400 °C": {"r²SCAN": 8.2, "PBEsol": 8.2, "RPBE": 8.6, "spread": 0.4}}, "in_r²SCAN": {"start's_distance_from_the_void_Å": 0.6, "at_the_start": {"neighbours": {"Ru": {"count": 3, "shortest_Å": 2.55, "mean_Å": 2.69}, "Ta": {"count": 8, "shortest_Å": 2.42, "mean_Å": 2.8}}, "charge_e": -0.7, "volume_Å³": 13.7, "moment_μB": 0.0, "atoms_near": "Ta 1.58 -1.83 -0.13; Ta -0.06 1.67 -1.84; Ta -0.13 0.95 2.35; Ru -1.76 1.78 0.50; Ru -1.16 -1.90 -1.36; Ta -2.02 -1.20 1.45; Ta 2.58 0.56 0.94; Ru 0.89 2.69 0.55; Ta -2.66 0.05 -1.17; Ta 0.89 -0.99 -2.81; Ta 0.47 -1.97 2.72"}, "host_atoms_displaced_over_1_Å_at_the_start": {"Ta": 1}, "rise_in_the_cell's_pressure_on_insertion_GPa": 2.23, "estimated_change_at_a_relaxed_volume_eV": {"solution_energy": -0.1, "barrier": 0.0}, "at_the_top": {"neighbours": {"Ru": {"count": 4, "shortest_Å": 2.59, "mean_Å": 2.87}, "Ta": {"count": 6, "shortest_Å": 2.37, "mean_Å": 2.69}}, "charge_e": -0.66, "volume_Å³": 13.8, "moment_μB": 0.0, "atoms_near": "Ta -1.15 1.35 -1.57; Ta 0.67 -2.23 0.54; Ta 2.04 0.14 1.55; Ru 0.20 2.37 1.01; Ta -0.71 0.34 2.63; Ta 0.21 -1.40 -2.44; Ru -1.71 -2.06 -0.89; Ru -2.41 1.21 0.89; Ru 1.50 1.11 -2.63; Ta 2.89 -0.64 -1.31"}, "moving_most_across_the_top": "the guest", "at_the_end": {"neighbours": {"Ru": {"count": 2, "shortest_Å": 2.52, "mean_Å": 2.56}, "Ta": {"count": 6, "shortest_Å": 2.46, "mean_Å": 2.61}}, "charge_e": -0.8, "volume_Å³": 14.0, "moment_μB": 0.0}, "jump_Å": 2.22, "neighbours_left_behind": 6, "other_atoms_that_moved_over_1_Å": [], "band": [[0.0, 0.0], [0.1, 0.06], [0.3, 0.23], [0.7, 0.52], [1.0, 0.62], [1.2, 0.56], [1.5, 0.38], [1.8, 0.13], [2.0, -0.02], [2.1, -0.1], [2.2, -0.15]], "other_bands'_tops_eV": ["0.63", "0.63", "0.63", "1.57 (unfinished)"], "moved_with_spin": false, "rise_in_the_cell's_pressure_from_start_to_top_GPa": 0.05}}, {"cell": 3, "solution_energy_eV": {"r²SCAN": 0.5, "PBEsol": 0.46, "RPBE": 0.52}, "barrier_eV": {"r²SCAN": 0.48, "PBEsol": 0.5, "RPBE": 0.41}, "top_over_the_element_eV": {"r²SCAN": 0.99, "PBEsol": 0.96, "RPBE": 0.93}, "end_over_start_eV": {"r²SCAN": 0.07, "PBEsol": -0.02, "RPBE": -0.02}, "log10_of_the_hop's_rate_per_s": {"100 °C": {"r²SCAN": 6.4, "PBEsol": 6.2, "RPBE": 7.3, "spread": 1.1}, "400 °C": {"r²SCAN": 9.5, "PBEsol": 9.4, "RPBE": 10.1, "spread": 0.7}}, "in_r²SCAN": {"start's_distance_from_the_void_Å": 0.6, "at_the_start": {"neighbours": {"Ru": {"count": 5, "shortest_Å": 2.39, "mean_Å": 2.55}, "Ta": {"count": 5, "shortest_Å": 2.51, "mean_Å": 2.75}}, "charge_e": -0.41, "volume_Å³": 11.9, "moment_μB": 0.0, "atoms_near": "Ru 1.96 -1.34 0.31; Ru -1.35 1.27 1.51; Ta -0.27 -2.07 -1.39; Ru -1.12 0.21 -2.24; Ta -0.06 2.44 -0.69; Ta 0.62 -0.16 2.49; Ru 1.91 0.48 -1.75; Ru -0.47 -2.51 1.23; Ta -2.85 -0.40 -0.39; Ta 2.65 1.73 0.52; Ta -2.10 -1.04 2.62"}, "host_atoms_displaced_over_1_Å_at_the_start": {}, "rise_in_the_cell's_pressure_on_insertion_GPa": 1.69, "estimated_change_at_a_relaxed_volume_eV": {"solution_energy": -0.06, "barrier": -0.02}, "at_the_top": {"neighbours": {"Ru": {"count": 5, "shortest_Å": 2.42, "mean_Å": 2.64}, "Ta": {"count": 4, "shortest_Å": 2.42, "mean_Å": 2.75}}, "charge_e": -0.39, "volume_Å³": 12.9, "moment_μB": 0.0, "atoms_near": "Ru 1.47 -1.70 0.90; Ta -0.58 2.34 0.22; Ru 2.00 0.42 -1.32; Ta -0.99 -2.31 -0.39; Ru -2.20 -0.15 -1.27; Ru -1.60 0.52 2.00; Ta 2.26 1.44 1.22; Ta 0.34 -0.62 3.02; Ru 0.12 1.82 -2.59; Ta 1.03 -0.85 -3.23"}, "moving_most_across_the_top": "the guest", "at_the_end": {"neighbours": {"Ru": {"count": 5, "shortest_Å": 2.5, "mean_Å": 2.7}, "Ta": {"count": 5, "shortest_Å": 2.55, "mean_Å": 2.72}}, "charge_e": -0.4, "volume_Å³": 12.8, "moment_μB": 0.0}, "jump_Å": 2.19, "neighbours_left_behind": 5, "other_atoms_that_moved_over_1_Å": ["Ru 1.8", "Ta 1.3"], "band": [[0.0, 0.0], [0.2, 0.09], [0.5, 0.28], [0.9, 0.44], [1.4, 0.28], [2.0, -0.04], [2.2, -0.1]], "other_bands'_tops_eV": ["0.44", "0.57", "1.15", "1.04 (unfinished)", "1.18 (unfinished)"], "moved_with_spin": false, "rise_in_the_cell's_pressure_from_start_to_top_GPa": 0.27}}], "run_times": ["a search for paths on the learned potential PET-MAD-S 1.6 (101 atoms): 1,844 s on 16 vCPUs (Intel Xeon).", "r²SCAN relaxations and elastic bands in our DFT code, for a guest in a void, 14 runs (101 atoms): 42 to 131 s each on one H200.", "searches for saddles and their ends with the learned potential PET-MAD, and not DFT, 6 runs (101 atoms): 1,151 to 2,744 s each on 16 vCPUs (AMD EPYC, Intel Xeon).", "searches for lower electronic states, and single points in r²SCAN, PBEsol and RPBE, in our DFT code, 9 runs (100 to 101 atoms): 46 to 163 s each on one H200.", "a search for paths on the learned potential PET-MAD-S 1.6, 2 runs (101 atoms): 1,524 to 1,976 s each on 4 vCPUs (AMD EPYC, Intel Xeon).", "r²SCAN relaxation of an element's crystal in our DFT code (1 atoms): 9 s on 8 vCPUs (AMD EPYC).", "PBEsol relaxation of an element's crystal in our DFT code (1 atoms): 7 s on 8 vCPUs (AMD EPYC).", "RPBE relaxation of an element's crystal in our DFT code (1 atoms): 8 s on 8 vCPUs (AMD EPYC)."]}